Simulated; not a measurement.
{"formula": "Na2MgMnO4", "space_group": "P2/m", "property": "refractive index and optical absorption", "method": {"name": "r²SCAN+U by independent particles, moved to HSE06's gap, without excitons, local fields, phonons or spin–orbit coupling", "program": "dft", "known_error": "We have no test on magnets, and in our tests on 54 other crystals with direct gaps over 1.2 eV, it missed the refractive index measured below the gap by 3% on average."}, "notes": ["In a magnet one shift for all transitions is crude, and those within an ion's own shell, which colour many such crystals, are missing.", "The onsets share the error of HSE06's gap. In our tests on 44 magnetic insulators of 3d metals, HSE06 missed the measured gap, mostly an edge of absorption, by 0.7 eV on average, and was usually too wide.", "The remaining notes are on the crystal's structure and ground state.", "In our tests on oxides, the gap in r²SCAN with a U missed measured ones by 0.5 eV on average, and was about as often too wide as too narrow.", "r²SCAN+U can choose the wrong magnetic order, or give one to a crystal that really has none."], "values": {"refractive_index_at_long_wavelengths": 2.01, "electronic_permittivity": 4.02, "refractive_index_at_589_nm": 2.09, "refractive_index_at_589_nm_by_polarisation": {"at 39° from c": 1.94, "along b": 2.14, "at 21° from a": 2.18}, "birefringence_at_long_wavelengths": 0.205, "birefringence_at_589_nm": 0.24, "abbe_number": 16, "onset_of_direct_absorption_at_1_per_μm_eV": 3.63, "onset_above_band_gap_eV": 0.62, "onset_of_direct_absorption_at_10_per_μm_eV": 4.03, "direct_absorption_at_589_nm_per_μm": 0, "efficiency_of_an_ideal_solar_cell_0.5_μm_thick_by_direct_absorption_percent": 0.9}, "structure": {"cell": {"a": 5.162, "b": 2.962, "c": 5.553, "beta": 107.83}, "sites": [["Na", "1a", 0, 0, 0], ["Na", "1e", 0.5, 0.5, 0], ["Mg", "1f", 0, 0.5, 0.5], ["Mn", "1g", 0.5, 0, 0.5], ["O", "2m", 0.2543, 0, 0.6971], ["O", "2n", 0.2858, 0.5, 0.3039]], "relaxed_in": "r²SCAN+U (U = 1.7 eV on Mn)", "starting_structure": "a calculated one, made by putting other elements into a structure from the Materials Project or the Crystallography Open Database and relaxing it with the learned potential PET-OMat"}, "ground_state": {"method": "r²SCAN+U", "program": "dft", "energy_above_hull_meV_per_atom": 0, "magnetic_order": "antiferromagnetic"}, "notes_on_the_results": {"notes": ["Every transition is moved up by 1.23 eV, which makes the least direct gap 3.47 eV, as in HSE06. The band gap in HSE06 is 3.00 eV, and without phonons nothing is absorbed between the two.", "The transition across r²SCAN+U's least direct gap is weak: its Kane energy 2|p|²/m is 0.02 eV, as a mean over polarisations. The first transition at that point whose mean Kane energy is 1 eV or more lies 1.95 eV higher.", "Some polarisation reaches 1 per μm at 3.48 eV, and at 3.68 eV all of them do, a spread of 0.20 eV. The first polarisation lies at 52° from c and the last along a, 53° apart. In between, the strongest absorption falls back to 1.4 per μm, at 3.62 eV.", "Up to 10 eV, the mean ε₂, smoothed by 0.1 eV, has peaks of 6.3 at 5.7 eV and 3.9 at 7.7 eV.", "Sunlight (AM1.5G) offers 1.8 mA/cm² above the band gap of 3.00 eV, of which a film 500 nm thick on a mirror, with no reflection at its front, absorbs 0.4 by direct transitions. With only the radiative loss of a perfect absorber with that gap, a film's efficiency would be 0.9%. With so indirect a gap a real film also absorbs with a phonon's help, as silicon does, and could be far more efficient."]}, "run_times": {"this_property": ["HSE06 single point with band energies (16 atoms, 48 k-points, bands at 8 k-points, spin-polarised): 28 s on 16 vCPUs (AMD EPYC).", "r²SCAN+U single point with independent-particle optics (16 atoms, 240 k-points, 117 bands, k·p interpolation between the k-points, spin-polarised): 33 s on 16 vCPUs (AMD EPYC).", "r²SCAN+U single point with independent-particle optics (16 atoms, 240 k-points, 1 k-point for the optics, 32 empty bands, spin-polarised): 21 s on 16 vCPUs (AMD EPYC).", "Together these used 22 vCPU-minutes."]}}